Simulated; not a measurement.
{"property": "XPS core-level shifts at a defect", "host": "monoclinic ZrO₂", "formula": "ZrO2", "space_group": "P2_1/c", "defect": "Ga on a site of Zr next to Ge on a site of Zr", "symbol": "Ga_Zr–Ge_Zr(-1)", "charge": -1, "series": ["Core-level shifts of Ga in monoclinic ZrO₂", "Core-level shifts of Ge in monoclinic ZrO₂", "Core-level shifts of the host's atoms around a guest on a site of Zr next to Ge on a site of Zr in monoclinic ZrO₂"], "method": "Every value is calculated by DFT, and not measured, in the plane-wave PAW program VASP 6.6.1. The cell has 144 sites, on a lattice from r²SCAN in our DFT code, with one mean-value k-point, a cutoff of 410 eV, a finer grid for the density than usual and the PAW files Ga_d_GW, Ge_d_GW, O and Zr_sv. The start is the lowest state of this charge in an earlier search of many sites, shapes and spins, in r²SCAN and HSE06. Its relaxation is in the meta-GGA r²SCAN, as a closed shell. That state's bonds, charges and core levels are used to choose at most three atoms, within 5.5 Å of the defect. On that structure, r²SCAN, the screened hybrid HSE06 and the GGA PBEsol give each one's binding energy as the difference of two total energies (ΔSCF), without and with a whole core hole. Its electron leaves the cell, the valence electrons relax, and the atoms and the other core electrons are held. The hole has no spin, and there is no spin–orbit coupling. Such an energy holds a constant of the PAW file, so only its shift is given, from a reference in the same supercell. Our own code aligns each cell with the perfect one by its far atoms' core levels, and takes out the potential of a charged defect's images, as Kumagai and Oba's point charges (Phys. Rev. B 89, 195205) in the crystal's calculated static permittivity. Bader charges are from critic2, with the smooth valence density summed in the whole density's basins, so they can differ from all-electron ones. The warm-ups start from neutral atoms' density, which in a charged cell draws a harmless warning from VASP's mixer (BRMIX).", "definitions": "A positive shift is to a higher binding energy. It's that between two peaks of one sample, with one Fermi level, in the limit of few defects. A defect that moves the Fermi level also moves all the peaks together, which isn't counted. A charged defect's own potential is counted, with no screening by free carriers or by a nearby defect of the other sign. The initial-state part is from the Kohn–Sham core level in the ground state, and the screening part is the rest, which is negative where the electrons screen the hole better than at the reference. The final state is the one that an SCF with a closed shell reached, and there are no satellites, widths or intensities. Few atoms lie beside a dilute defect, so a shift doesn't show that its peak could be seen. A small v is a vacancy.", "lab_check": "This method missed its lab check, whose mark was a mean miss of 25%. On 36 shifts of a host's atom with one or two known bonds changed, r²SCAN's mean miss was 0.63 eV, or 56% of the measured shifts' mean size (59% in HSE06 and 52% in PBEsol). Of the 34 that were measured at 0.3 eV or more, it gave 33 the right sign and 1 almost no shift, but it gave the smaller shift of Si–H in silicon the wrong sign. All are lines of O, C, Si, Ge or As, so no metal's line was checked, and none was measured at a lone defect in a bulk crystal. They are of the same bond at a surface, at an interface or in a film, where its strain, screening and charge differ. Our shift was too large in 13 of the 14 where our defect was charged (mostly O–H), and too small in 15 of the 22 where it was neutral. On 6 shifts between two forms of a guest, mostly in heavily doped or implanted samples, r²SCAN's mean miss was 2.55 eV (89%), with every sign right. Most of that miss is from two shifts in SiO₂ between forms of opposite charge, which it made about 2.5 times too large.", "known_error": "In our tests in r²SCAN, a cell about twice as large moved 35 shifts at 16 charged defects by a mean 0.02 eV (1.5% of their mean size) and at most 0.08, and 12 shifts at 6 neutral ones by a mean 0.04 eV (6%) and at most 0.15, at a deep defect in silicon. A cutoff of 600 eV with harder PAW files for the light elements moved 20 shifts by a mean 0.01 eV (0.7%). Like atoms' core levels in the perfect cells differ by up to 0.04 eV, and mostly by under 0.01, so a shift of under 0.1 eV means little. Searching 61 defects again, with three times the random moves, found a lower state at 7 of their 183 stable charges (4%).", "lines": [{"line": "Ga 2p", "atom": "Ga1", "which": "the defect's own Ga", "neighbours_in_r²SCAN": "5 O at 1.92 to 2.07 Å", "Bader_charge_in_r²SCAN_e": 1.96, "against": "the line of Ga_Zr(-1) in the same crystal", "shift_eV": {"r²SCAN": 0.01, "HSE06": 0.01, "PBEsol": 0.03}, "agreement_between_methods": "The three methods agree that it's within 0.1 eV of zero. They span 0.02 eV.", "parts_in_r²SCAN_eV": {"initial_state": 0.02, "screening": -0.01}, "alignment_and_images_included_in_r²SCAN_eV": -0.08, "reference_sites_in_r²SCAN": [{"neighbours": "6 O at 1.93 to 2.25 Å", "Bader_charge_e": 1.99}]}, {"line": "Ge 2p", "atom": "Ge2", "which": "the defect's own Ge", "neighbours_in_r²SCAN": "6 O at 1.87 to 2.28 Å", "Bader_charge_in_r²SCAN_e": 2.48, "against": "the line of Ge_Zr(0) in the same crystal", "shift_eV": {"r²SCAN": -0.22, "HSE06": -0.24, "PBEsol": -0.21}, "agreement_between_methods": "The three methods agree on the sign. They span 0.03 eV, or 13% of their mean size.", "parts_in_r²SCAN_eV": {"initial_state": -0.24, "screening": 0.02}, "alignment_and_images_included_in_r²SCAN_eV": -0.23, "reference_sites_in_r²SCAN": [{"neighbours": "6 O at 1.86 to 2.18 Å", "Bader_charge_e": 2.47}]}, {"line": "O 1s", "atom": "O5", "which": "the O whose bonds the defect changes most, or one of several such, which is on or near a site of its own, 1.9 Å from the nearest part of the defect", "neighbours_in_r²SCAN": "1 Ge at 1.88 Å and 2 Zr at 2.20 to 2.22 Å", "Bader_charge_in_r²SCAN_e": -1.3, "against": "the line of O on the same kind of site in the perfect crystal", "shift_eV": {"r²SCAN": -0.26, "HSE06": -0.31, "PBEsol": -0.27}, "shift_from_the_mean_line_of_all_its_sites_eV": {"r²SCAN": -0.03, "HSE06": -0.06, "PBEsol": -0.05}, "agreement_between_methods": "The three methods agree on the sign. They span 0.05 eV, or 18% of their mean size.", "parts_in_r²SCAN_eV": {"initial_state": -0.18, "screening": -0.08}, "alignment_and_images_included_in_r²SCAN_eV": -0.33, "reference_sites_in_r²SCAN": [{"is_this_atom's": true, "share": 0.5, "neighbours": "4 Zr at 2.15 to 2.27 Å", "Bader_charge_e": -1.36, "shift_from_the_mean_eV": 0.22}, {"share": 0.5, "neighbours": "3 Zr at 2.05 to 2.16 Å", "Bader_charge_e": -1.3, "shift_from_the_mean_eV": -0.22}]}], "structure_in_r²SCAN": {"shape": "One Ga lies on a 7-fold site of Zr, with 5 O at 1.92 to 2.07 Å. One Ge lies on a 7-fold site of Zr, with 6 O at 1.87 to 2.28 Å. Those two atoms are 4.13 Å apart.", "largest_force_eV_per_Å": 0.04, "triplet_above_the_closed_shell_at_this_structure_and_k_point_eV": 4.18, "nearest_and_most_shifted_atoms": {"columns": "atom, x, y and z (Å from the defect's middle), Bader charge (e), and initial-state shift (eV; Ga 2p, Ge 2p, O 1s and Zr 3d) from its own site in the perfect crystal, or for one of the defect's own atoms from its reference", "rows": ["Ga1 -0.227 -1.514 1.383 +1.96 +0.02", "Ge2 0.227 1.514 -1.383 +2.48 -0.24", "O3 -1.280 0.430 -1.555 -1.30 +0.06", "O4 -0.678 2.894 -0.509 -1.33 +0.10", "O5 1.065 0.473 -0.064 -1.30 -0.18", "O6 -1.186 -2.974 2.172 -1.31 -0.18", "O7 -1.769 -0.402 1.095 -1.29 -0.22", "O8 -0.405 2.164 -3.084 -1.30 +0.09", "O9 1.772 2.542 -2.044 -1.34 -0.04", "O10 0.610 -0.213 2.652 -1.34 -0.25", "O11 1.388 -2.459 0.532 -1.35 -0.24", "O12 -0.871 -2.195 -0.462 -1.29 -0.31", "O13 1.440 -0.059 -2.509 -1.33 -0.26", "O14 1.207 -2.746 3.231 -1.32 -0.64", "O15 1.697 2.848 0.684 -1.30 -0.84", "Zr16 -2.141 1.079 -3.458 +2.66 -0.17", "Zr17 -0.464 -3.685 4.063 +2.66 -0.31", "Zr18 -0.023 3.667 1.431 +2.66 -0.36", "Zr19 2.129 1.127 1.775 +2.67 -0.33", "O20 3.817 5.620 -1.551 -1.31 -0.26"]}, "references": {"Ga_Zr(-1)": "One Ga lies on a 7-fold site of Zr, with 6 O at 1.93 to 2.25 Å.", "Ge_Zr(0)": "One Ge lies on a 7-fold site of Zr, with 6 O at 1.86 to 2.18 Å."}, "primitive_cell_Å": ["5.1534 0.0000 -0.0098", "0.0000 5.2249 0.0000", "-0.8617 0.0000 5.2606"], "supercell_matrix": [[-1, -2, -1], [1, -2, 1], [-2, 1, 1]], "nearest_image_Å": 12.5}, "run_times": ["r²SCAN relaxation in VASP, with core levels and a triplet's single point, 3 runs (144 atoms): 1,070 to 1,751 s each on 16 vCPUs (AMD EPYC, Intel Xeon).", "r²SCAN relaxation of the perfect cell in VASP, with core levels (144 atoms): 244 s on 16 vCPUs (Intel Xeon).", "r²SCAN single point in VASP, and its Bader charges in critic2, 4 runs (144 atoms): 276 to 491 s each on 16 vCPUs (AMD EPYC, Intel Xeon).", "r²SCAN single points without a core hole and with each, in VASP, from a semilocal warm-up, 4 runs (144 atoms): 432 to 1,225 s each on 16 vCPUs (AMD EPYC, Intel Xeon).", "HSE06 single point without a core hole, in VASP, from a semilocal warm-up, 4 runs (144 atoms): 681 to 1,337 s each on 16 vCPUs (AMD EPYC, Intel Xeon).", "HSE06 single point with a core hole, in VASP, from a semilocal warm-up, 7 runs (144 atoms): 862 to 1,454 s each on 16 vCPUs (AMD EPYC, Intel Xeon).", "PBEsol single points without a core hole and with each, in VASP, from a semilocal warm-up, 4 runs (144 atoms): 292 to 552 s each on 16 vCPUs (AMD EPYC).", "PBEsol single point without a core hole, in VASP, from a semilocal warm-up (144 atoms): 203 s on 16 vCPUs (AMD EPYC)."]}